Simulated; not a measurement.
{"formula": "HgCd3S4", "space_group": "P-43m", "property": "point defect", "of": {"defect": "S vacancy"}, "method": {"name": "r²SCAN+rVV10 supercell at one k-point, searched from several starting structures in PBEsol, corrected for its size, and set against HSE06's band edges", "program": "VASP 6.6.1, with our DFT code for the band edges and the permittivity, and pydefect 0.10.1 for the correction", "known_error": "Seven anion vacancies' levels were 0.6 eV from measured ones on average; formation energies were 0.5 eV off for Schottky and Frenkel pairs, nearly all in halides, and a like calculation of neutral oxygen vacancies was 0.8 eV off."}, "notes": ["Charges from +2 to −2 were calculated, in a supercell of 48 atoms whose images lie 10.2 Å apart. There, at one mean-value k-point, away from Γ, VASP relaxed 14 defect structures with PBEsol, and then, with r²SCAN+rVV10, the best at each charge that the defect held. A relaxation stops, often at its first step in the second functional, once it is predicted to gain under 4 meV more in the first or 8 meV in the second, and that gain is counted. One that runs out of steps may have up to 50 meV left. The size correction (after Kumagai and Oba) uses a static permittivity of 11.4.", "Only the nearest neighbours are listed, so longer bonds may be left out.", "The remaining notes are on the crystal's structure and ground state.", "Without spin–orbit coupling, a narrow gap in r²SCAN+rVV10 of a compound of Sb, Te, Hg or Tl can be too wide as well as too narrow."], "structure": {"cell": {"a": 5.861}, "sites": [["Hg", "1a", 0, 0, 0], ["Cd", "3c", 0, 0.5, 0.5], ["S", "4e", 0.2518, 0.2518, 0.2518]], "relaxed_in": "r²SCAN+rVV10", "starting_structure": "a calculated one from the Alexandria database"}, "values": {"host_band_gap_eV": 1.66, "stable_charges": [2, 0], "transition_levels": [{"charges": "+2/0", "above_valence_band_eV": 0.88, "below_conduction_band_eV": 0.79}], "formation_energy_with_fermi_level_at_valence_band_top_eV": {"+2": 0.02, "+1": 1.5, "0": 1.78, "-1": 3.91, "-2": 6.01}, "formation_energy_with_fermi_level_in_mid_gap_eV": 1.69, "growth_for_these_energies": {"favours_the_defect": "most", "chemical_potentials_from_elements_at_0_K_eV": {"S": -0.48}, "in_equilibrium_with": ["the phases into which the crystal would decompose, in its place", "elemental Hg", "solid HgS from the Materials Project"]}, "opposite_growth": {"chemical_potentials_from_elements_at_0_K_eV": {"S": 0.0}, "in_equilibrium_with": ["the phases into which the crystal would decompose, in its place", "elemental S"], "adds_to_formation_energy_eV": 0.48}}, "ground_state": {"method": "r²SCAN+rVV10", "program": "our DFT code", "energy_above_hull_meV_per_atom": 15, "magnetic_order": "none"}, "notes_on_the_results": {"notes": ["Aligned by the mean electrostatic potential, HSE06's valence-band top lies 0.36 eV below r²SCAN+rVV10's, and its conduction-band bottom 0.28 eV above r²SCAN+rVV10's, whose gap is 1.03 eV with the supercell's settings. These values leave out spin–orbit coupling, which hardly changes the ground state's gap. Unless it is said below, a deep level stays put while those edges move, so its depth changes by that edge's shift.", "The level (+2/0) takes more than one electron at once (negative U), and there the charge +1 lies 0.60 eV higher. No negative state was found to be stable in the gap (though the crossing (0/−1) lies only 0.47 eV inside the conduction band).", "At a charge of +2, its 3 nearest Cd (at first 2.53 Å away) move about 0.6 Å outwards, and its nearest Hg (at first 2.56 Å away) moves about 0.6 Å outwards. At a charge of 0, one Hg atom nearby moves 1.2 Å towards the site, and then has 3 S at 2.89 Å and 2 Cd at 2.91 to 2.95 Å.", "These energies put the crystal 15 meV per atom above its competing phases of other formulas, which is within the functional's error, so it is taken as level with them, which narrows the chemical potentials' range or fixes them."]}, "run_times": {"this_property": ["Our DFT code, r²SCAN single point, 2 runs (8 atoms): 5 s (54 k-points) and 10 s (256 k-points) on 4 vCPUs (AMD EPYC).", "Our DFT code, r²SCAN single point with band energies, 3 runs (8 atoms): from 6 s (5×5×5 k-mesh, bands at 4 k-points) to 8 s (54 k-points, bands at 19 k-points) on 4 vCPUs (AMD EPYC), summing to 21 s.", "Our DFT code, HSE06 single point (8 atoms, 5×5×5 k-mesh): 24 s on 16 vCPUs (AMD EPYC).", "Our DFT code, r²SCAN DFPT Γ-point phonons, permittivity and Born charges with their ground state (8 atoms, 108 k-points, 500-point k-mesh for the density and further k-points of its own for the field's response): 48 s on 16 vCPUs (AMD EPYC).", "pydefect, finite-size charge corrections, 19 runs: 1 to 3 s each on 4 vCPUs, summing to 49 s.", "Its runs, timed or not, include those on the perfect crystal, and any on an element, but not those behind its hull of competing phases."]}}